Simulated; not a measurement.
{"formula": "RbAgPtF6", "space_group": "P312", "property": "band gap", "method": {"name": "HSE06, without phonons or spin–orbit coupling, but for the values that name the coupling", "program": "dft", "known_error": "We have no test on such crystals, and in our tests on nine compounds of Pd, Pt or Ir without moments, none an oxide, fluoride or chloride, HSE06 missed the measured gap by 0.3 eV on average, either way."}, "notes": ["If this gap lies between the filled and the empty d levels of Pt, excitations within that shell can absorb light far below it.", "HSE06's band edges were sought on its k-mesh, at points where the ground state's bands lie at or near their edges, and where its own levels pointed to a narrower gap. So a place that symmetry doesn't fix is usually taken from those bands, and is only rough.", "The change that spin–orbit coupling makes to the gap is from HSE06 made self-consistent with it.", "Coordinates of k are in the reciprocal axes of the conventional cell."], "values": {"band_gap_eV": 4.33, "gap_type": "indirect, but nearly direct", "valence_top_at": "near k = (0.33, 0.33, 0.05)", "conduction_bottom_at": "near k = (0.66, −0.32, 0.19)", "least_direct_gap_eV": 4.35, "least_direct_gap_at": "near k = (0.67, −0.33, 0.13)", "band_gap_with_spin_orbit_eV": 4.29, "least_direct_gap_with_spin_orbit_eV": 4.32}, "structure": {"cell": {"a": 6.013, "c": 5.545}, "sites": [["Rb", "1a", 0, 0, 0], ["Ag", "1d", "1/3", "2/3", 0.5], ["Pt", "1f", "2/3", "1/3", 0.5], ["F", "6l", 0.4, 0.0612, 0.6948]], "relaxed_in": "r²SCAN", "starting_structure": "a calculated one from the Alexandria database"}, "ground_state": {"method": "r²SCAN", "program": "dft", "energy_above_hull_meV_per_atom": 28, "band_gap_eV": 2.71, "band_gap_with_spin_orbit_eV": 2.66, "magnetic_order": "none"}, "notes_on_the_results": {"notes": ["At their nearest, the two edges' k-points lie 0.27 Å⁻¹ apart."]}, "run_times": {"this_property": ["HSE06 single point with band energies, 2 runs (9 atoms, bands at 4 k-points): 19 s (3×3×3 k-mesh) and 24 s (4×4×4 k-mesh) on 16 vCPUs (Intel Xeon).", "HSE06+SOC single point with band energies (9 atoms, 3×3×3 k-mesh, bands at 4 k-points): 3.6 min on 16 vCPUs (Intel Xeon).", "Together these used 70 vCPU-minutes."]}}